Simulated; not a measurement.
{"material": "monolayer WSSe (S side down) on Ni(100)", "family": "contacts to monolayer semiconductors", "design": {"channel": "S-down-WSSe", "contact": "Ni", "face": "(100)"}, "system": "monolayer WSSe (S side down) on Ni(100)", "channel": "WSSe (S side down)", "contact": "Ni", "contact_structure": "fcc", "contact_face": "(100)", "method": "One unstrained sheet on a slab of the contact, relaxed in r²SCAN+rVV10 by our DFT code, with 0.1 eV of Gaussian smearing, from a structure that the learned potential PET-MAD had chosen and relaxed. The free sheet's HSE06 band edges, with spin–orbit shifts from r²SCAN in VASP, are placed by the electrostatic potential at the sheet's innermost atoms. The values are the cells' weighted mean.", "check_against_measurements": {"summary": "Against published spectra of 18 monolayers on clean conductors (such as those of Bruix et al.), hole barriers were 0.20 eV off (root mean square, and 0.64 at worst), and the change from one channel to another 0.13 eV off, while three monolayer transistors' electron barriers (Xing et al. and Liu et al.) were 0.16 to 0.63 eV under the calculated ones. The change from one contact to another is much less sure: in those spectra it was 0.23 eV off, no better than predicting no change (0.20), and in devices, mostly of thicker flakes that were calculated as one sheet, it was 0.34 eV off against 0.42, a gain that rests on one laboratory's series, with only 5 of 14 large calculated changes measured at half their size or more. One more measured contact gave no result, as its relaxation didn't settle. A later comparison, with one spectrum each of MoSSe, WSSe, PtTe₂, phosphorene, arsenene and PbI₂ (such as that of Sakano et al.), was worse: their hole barriers were 0.38 eV off (0.73 for phosphorene), and a change of channel 0.41 eV, against 0.73 for predicting none. Beyond those, only the dichalcogenides of Mo and W, PtSe₂, InSe and GaSe were compared. The other properties, the metallic compounds and most of the other contacts weren't.", "properties": {"electron barrier": {"bar": "missed, with an error of 0.23 eV in a change of contact in spectra, against 0.20 for predicting no change, though it met the bar in devices and, over all the spectra, for a change of channel", "least_change_taken_as_resolved": "0.45 eV"}, "hole barrier": {"bar": "missed, with an error of 0.23 eV in a change of contact in spectra, against 0.20 for predicting no change, though it met the bar in devices and, over all the spectra, for a change of channel", "least_change_taken_as_resolved": "0.45 eV"}}, "failed": {"a barrier's change between two contacts, against spectra": "an error in a change of 0.23 eV, against a bar of 0.40 and 0.20 for predicting no change, though it beat that against devices"}}, "limits": "This is an ideal, clean and static contact to an undoped sheet, unlike a metal that is evaporated straight onto one. The free sheet's edges are moved rigidly, which leaves out the contact's screening of the gap and the mixing of their states. Barriers read from transistors can be far lower. Only pure Fe, Co and Ni have spin, and no charge density wave is looked for, though a contact's free top layer can relax into one. The sheet can shift one thin slab's work function by up to about 0.3 eV.", "notes": ["its edges are moved with the potential at its middle, so once carriers enter a band that lies on one side, the barriers can be off by about 0.3 eV"], "caution": "Some of these results are doubtful; see the notes after them.", "definitions": "The electron barrier is the sheet's conduction edge less the Fermi level, and the hole barrier the Fermi level less its valence edge. The spacing is between the two facing planes of atoms. The work of separation parts the two without letting either relax.", "free_sheet": {"structure": "Janus 2H", "lattice_A": [3.233, 3.233], "ionisation_energy_eV": 5.964, "electron_affinity_eV": 4.034}, "values": {"electron_barrier_eV": 0.701, "hole_barrier_eV": 1.229, "work_function_of_slab_underside_eV": 5.05, "vacuum_level_change_on_adding_sheet_eV": -1.056, "rigid_work_of_separation_J_per_m2": 1.521, "spacing_between_outer_planes_A": 2.013}, "cells": [{"contact_thickness": "5 planes", "contact_strains": [0.0218, -0.0168], "area_A2": 90.52, "weight": 0.5, "values": {"electron_barrier_eV": 0.695, "hole_barrier_eV": 1.235, "work_function_of_slab_underside_eV": 5.058, "vacuum_level_change_on_adding_sheet_eV": -1.075, "rigid_work_of_separation_J_per_m2": 1.507, "spacing_between_outer_planes_A": 2.014}, "largest_force_eV_per_A": 0.023, "structure_from_learned_potential": {"cell_A": [[0.0, 5.6, 0.0], [-16.165, 0.0, 0.0], [0.0, 0.0, 26.18]], "symbols": ["W", "S", "Se", "W", "S", "Se", "W", "S", "Se", "W", "S", "Se", "W", "S", "Se", "W", "S", "Se", "W", "S", "Se", "W", "S", "Se", "W", "S", "Se", "W", "S", "Se", "Ni", "Ni", "Ni", "Ni", "Ni", "Ni", "Ni", "Ni", "Ni", "Ni", "Ni", "Ni", "Ni", "Ni", "Ni", "Ni", "Ni", "Ni", "Ni", "Ni", "Ni", "Ni", "Ni", "Ni", "Ni", "Ni", "Ni", "Ni", "Ni", "Ni", "Ni", "Ni", "Ni", "Ni", "Ni", "Ni", "Ni", "Ni", "Ni", "Ni", "Ni", "Ni", "Ni", "Ni", "Ni", "Ni", "Ni", "Ni", "Ni", "Ni", "Ni", "Ni", "Ni", "Ni", "Ni", "Ni", "Ni", "Ni", "Ni", "Ni", "Ni", "Ni", "Ni", "Ni", "Ni", "Ni", "Ni", "Ni", "Ni", "Ni", "Ni", "Ni", "Ni", "Ni", "Ni"], "positions_A": [[-21.912, 4.671, 17.48], [-21.908, 6.534, 15.889], [-21.894, 6.538, 19.178], [-23.51, 7.478, 17.474], [-23.495, 9.359, 15.921], [-23.525, 9.344, 19.18], [-18.69, 4.641, 17.372], [-18.764, 6.514, 15.844], [-18.613, 6.514, 19.065], [-20.306, 7.451, 17.45], [-20.353, 9.3, 15.92], [-20.252, 9.329, 19.14], [-15.455, 4.642, 17.246], [-15.458, 6.488, 15.688], [-15.418, 6.51, 18.935], [-17.069, 7.446, 17.285], [-17.134, 9.312, 15.702], [-17.015, 9.3, 18.994], [-12.183, 4.684, 17.282], [-12.095, 6.587, 15.713], [-12.246, 6.534, 18.991], [-13.806, 7.464, 17.238], [-13.827, 9.338, 15.694], [-13.828, 9.322, 18.932], [-8.952, 4.687, 17.46], [-8.92, 6.544, 15.926], [-8.996, 6.561, 19.15], [-10.562, 7.489, 17.392], [-10.474, 9.35, 15.835], [-10.645, 9.362, 19.076], [-2.118, 4.497, 13.854], [-1.054, 2.297, 13.87], [0.001, 0.04, 13.781], [-4.311, 3.395, 13.824], [-3.2, 1.125, 13.806], [-7.536, 4.422, 13.847], [-6.466, 2.223, 13.855], [-5.396, 0.044, 13.853], [-9.749, 3.36, 13.821], [-8.644, 1.09, 13.825], [-12.929, 4.431, 13.802], [-11.86, 2.158, 13.797], [-10.801, -0.03, 13.784], [-15.061, 3.387, 13.793], [-14.033, 1.11, 13.853], [-1.61, 0.582, 12.097], [-0.532, 3.939, 12.104], [-15.628, 1.704, 12.099], [-3.768, 5.053, 12.123], [-2.688, 2.816, 12.111], [-7.01, 0.549, 12.125], [-5.923, 3.926, 12.12], [-4.842, 1.695, 12.121], [-9.153, 5.022, 12.11], [-8.087, 2.784, 12.129], [-12.412, 0.533, 12.099], [-11.327, 3.894, 12.095], [-10.233, 1.666, 12.09], [-14.546, 5.047, 12.082], [-13.469, 2.777, 12.089], [-1.078, 2.24, 10.385], [0.0, 0.0, 10.385], [-15.087, 3.36, 10.385], [-3.233, 1.12, 10.385], [-2.155, 4.48, 10.385], [-6.466, 2.24, 10.385], [-5.388, 0.0, 10.385], [-4.311, 3.36, 10.385], [-8.621, 1.12, 10.385], [-7.544, 4.48, 10.385], [-11.854, 2.24, 10.385], [-10.777, 0.0, 10.385], [-9.699, 3.36, 10.385], [-14.01, 1.12, 10.385], [-12.932, 4.48, 10.385], [-0.539, 3.92, 8.662], [-15.626, 1.68, 8.662], [-14.548, 5.04, 8.662], [-2.694, 2.8, 8.662], [-1.616, 0.56, 8.662], [-5.927, 3.92, 8.662], [-4.85, 1.68, 8.662], [-3.772, 5.04, 8.662], [-8.082, 2.8, 8.662], [-7.005, 0.56, 8.662], [-11.316, 3.92, 8.662], [-10.238, 1.68, 8.662], [-9.16, 5.04, 8.662], [-13.471, 2.8, 8.662], [-12.393, 0.56, 8.662], [0.0, 0.0, 7.0], [-15.087, 3.36, 7.0], [-14.01, 1.12, 7.0], [-2.155, 4.48, 7.0], [-1.078, 2.24, 7.0], [-5.388, 0.0, 7.0], [-4.311, 3.36, 7.0], [-3.233, 1.12, 7.0], [-7.544, 4.48, 7.0], [-6.466, 2.24, 7.0], [-10.777, 0.0, 7.0], [-9.699, 3.36, 7.0], [-8.621, 1.12, 7.0], [-12.932, 4.48, 7.0], [-11.854, 2.24, 7.0]]}, "structure_after_dft": {"cell_A": [[0.0, 5.6, 0.0], [-16.165, 0.0, 0.0], [0.0, 0.0, 26.18]], "symbols": ["W", "S", "Se", "W", "S", "Se", "W", "S", "Se", "W", "S", "Se", "W", "S", "Se", "W", "S", "Se", "W", "S", "Se", "W", "S", "Se", "W", "S", "Se", "W", "S", "Se", "Ni", "Ni", "Ni", "Ni", "Ni", "Ni", "Ni", "Ni", "Ni", "Ni", "Ni", "Ni", "Ni", "Ni", "Ni", "Ni", "Ni", "Ni", "Ni", "Ni", "Ni", "Ni", "Ni", "Ni", "Ni", "Ni", "Ni", "Ni", "Ni", "Ni", "Ni", "Ni", "Ni", "Ni", "Ni", "Ni", "Ni", "Ni", "Ni", "Ni", "Ni", "Ni", "Ni", "Ni", "Ni", "Ni", "Ni", "Ni", "Ni", "Ni", "Ni", "Ni", "Ni", "Ni", "Ni", "Ni", "Ni", "Ni", "Ni", "Ni", "Ni", "Ni", "Ni", "Ni", "Ni", "Ni", "Ni", "Ni", "Ni", "Ni", "Ni", "Ni", "Ni", "Ni", "Ni"], "positions_A": [[-21.922, 4.664, 17.542], [-21.914, 6.508, 15.949], [-21.909, 6.53, 19.244], [-23.508, 7.477, 17.525], [-23.503, 9.37, 15.966], [-23.54, 9.339, 19.238], [-18.706, 4.629, 17.412], [-18.807, 6.506, 15.887], [-18.617, 6.5, 19.109], [-20.326, 7.436, 17.514], [-20.377, 9.281, 15.963], [-20.255, 9.322, 19.194], [-15.465, 4.622, 17.27], [-15.479, 6.462, 15.704], [-15.42, 6.495, 18.949], [-17.088, 7.426, 17.313], [-17.158, 9.297, 15.719], [-17.022, 9.282, 19.019], [-12.168, 4.68, 17.308], [-12.081, 6.589, 15.713], [-12.261, 6.525, 19.016], [-13.806, 7.447, 17.251], [-13.82, 9.338, 15.714], [-13.829, 9.307, 18.944], [-8.957, 4.681, 17.512], [-8.912, 6.546, 15.961], [-9.007, 6.561, 19.194], [-10.569, 7.483, 17.435], [-10.452, 9.331, 15.868], [-10.656, 9.356, 19.118], [-2.117, 4.492, 13.822], [-1.052, 2.293, 13.837], [0.001, 0.039, 13.784], [-4.299, 3.4, 13.867], [-3.186, 1.13, 13.842], [-7.531, 4.43, 13.884], [-6.46, 2.238, 13.805], [-5.394, 0.059, 13.878], [-9.752, 3.368, 13.842], [-8.646, 1.092, 13.865], [-12.932, 4.433, 13.821], [-11.857, 2.178, 13.789], [-10.803, -0.011, 13.766], [-15.064, 3.386, 13.784], [-14.029, 1.117, 13.869], [-1.611, 0.587, 12.101], [-0.528, 3.946, 12.098], [-15.62, 1.706, 12.101], [-3.772, 5.055, 12.13], [-2.7, 2.812, 12.109], [-7.016, 0.544, 12.133], [-5.921, 3.93, 12.131], [-4.837, 1.698, 12.125], [-9.156, 5.029, 12.12], [-8.094, 2.789, 12.131], [-12.416, 0.532, 12.102], [-11.327, 3.895, 12.099], [-10.225, 1.669, 12.094], [-14.543, 5.048, 12.086], [-13.47, 2.776, 12.092], [-1.078, 2.24, 10.381], [0.0, 0.0, 10.381], [-15.087, 3.36, 10.381], [-3.233, 1.12, 10.381], [-2.155, 4.48, 10.381], [-6.466, 2.24, 10.381], [-5.388, 0.0, 10.381], [-4.311, 3.36, 10.381], [-8.621, 1.12, 10.381], [-7.544, 4.48, 10.381], [-11.854, 2.24, 10.381], [-10.777, 0.0, 10.381], [-9.699, 3.36, 10.381], [-14.01, 1.12, 10.381], [-12.932, 4.48, 10.381], [-0.539, 3.92, 8.63], [-15.626, 1.68, 8.63], [-14.548, 5.04, 8.63], [-2.694, 2.8, 8.63], [-1.616, 0.56, 8.63], [-5.927, 3.92, 8.63], [-4.85, 1.68, 8.63], [-3.772, 5.04, 8.63], [-8.082, 2.8, 8.63], [-7.005, 0.56, 8.63], [-11.316, 3.92, 8.63], [-10.238, 1.68, 8.63], [-9.16, 5.04, 8.63], [-13.471, 2.8, 8.63], [-12.393, 0.56, 8.63], [0.0, 0.0, 6.963], [-15.087, 3.36, 6.963], [-14.01, 1.12, 6.963], [-2.155, 4.48, 6.963], [-1.078, 2.24, 6.963], [-5.388, 0.0, 6.963], [-4.311, 3.36, 6.963], [-3.233, 1.12, 6.963], [-7.544, 4.48, 6.963], [-6.466, 2.24, 6.963], [-10.777, 0.0, 6.963], [-9.699, 3.36, 6.963], [-8.621, 1.12, 6.963], [-12.932, 4.48, 6.963], [-11.854, 2.24, 6.963]]}}, {"contact_thickness": "6 planes", "contact_strains": [0.0218, -0.0168], "area_A2": 90.52, "weight": 0.5, "values": {"electron_barrier_eV": 0.707, "hole_barrier_eV": 1.223, "work_function_of_slab_underside_eV": 5.042, "vacuum_level_change_on_adding_sheet_eV": -1.036, "rigid_work_of_separation_J_per_m2": 1.535, "spacing_between_outer_planes_A": 2.011}, "largest_force_eV_per_A": 0.014, "structure_from_learned_potential": {"cell_A": [[0.0, 5.6, 0.0], [-16.165, 0.0, 0.0], [0.0, 0.0, 27.899]], "symbols": ["W", "S", "Se", "W", "S", "Se", "W", "S", "Se", "W", "S", "Se", "W", "S", "Se", "W", "S", "Se", "W", "S", "Se", "W", "S", "Se", "W", "S", "Se", "W", "S", "Se", "Ni", "Ni", "Ni", "Ni", "Ni", "Ni", "Ni", "Ni", "Ni", "Ni", "Ni", "Ni", "Ni", "Ni", "Ni", "Ni", "Ni", "Ni", "Ni", "Ni", "Ni", "Ni", "Ni", "Ni", "Ni", "Ni", "Ni", "Ni", "Ni", "Ni", "Ni", "Ni", "Ni", "Ni", "Ni", "Ni", "Ni", "Ni", "Ni", "Ni", "Ni", "Ni", "Ni", "Ni", "Ni", "Ni", "Ni", "Ni", "Ni", "Ni", "Ni", "Ni", "Ni", "Ni", "Ni", "Ni", "Ni", "Ni", "Ni", "Ni", "Ni", "Ni", "Ni", "Ni", "Ni", "Ni", "Ni", "Ni", "Ni", "Ni", "Ni", "Ni", "Ni", "Ni", "Ni", "Ni", "Ni", "Ni", "Ni", "Ni", "Ni", "Ni", "Ni", "Ni", "Ni", "Ni", "Ni", "Ni", "Ni", "Ni"], "positions_A": [[-24.634, 3.067, 19.109], [-24.54, 4.93, 17.544], [-24.714, 4.938, 20.794], [-26.252, 5.858, 19.001], [-26.183, 7.763, 17.441], [-26.313, 7.708, 20.711], [-21.414, 3.055, 19.193], [-21.4, 4.936, 17.648], [-21.43, 4.922, 20.899], [-23.022, 5.864, 19.179], [-22.989, 7.718, 17.643], [-23.067, 7.74, 20.867], [-18.211, 3.028, 19.173], [-18.252, 4.878, 17.642], [-18.16, 4.906, 20.865], [-19.815, 5.85, 19.199], [-19.808, 7.716, 17.602], [-19.801, 7.715, 20.899], [-14.973, 3.021, 19.014], [-15.04, 4.888, 17.435], [-14.92, 4.875, 20.723], [-16.594, 5.817, 19.103], [-16.667, 7.688, 17.577], [-16.52, 7.691, 20.793], [-11.716, 3.039, 18.967], [-11.734, 4.906, 17.42], [-11.73, 4.899, 20.658], [-13.36, 5.816, 18.974], [-13.363, 7.662, 17.412], [-13.324, 7.683, 20.665], [-2.157, 4.519, 15.545], [-1.048, 2.247, 15.525], [0.037, 0.015, 15.564], [-4.308, 3.335, 15.58], [-3.242, 1.158, 15.575], [-7.598, 4.48, 15.544], [-6.493, 2.215, 15.544], [-5.385, -0.059, 15.566], [-9.705, 3.274, 15.522], [-8.637, 1.084, 15.491], [-12.907, 4.511, 15.509], [-11.877, 2.236, 15.582], [-10.774, -0.044, 15.531], [-15.061, 3.418, 15.598], [-14.01, 1.163, 15.506], [-1.613, 0.574, 13.844], [-0.532, 3.935, 13.833], [-15.619, 1.702, 13.819], [-3.771, 5.043, 13.842], [-2.687, 2.815, 13.842], [-6.995, 0.54, 13.827], [-5.932, 3.902, 13.852], [-4.855, 1.668, 13.848], [-9.175, 5.012, 13.818], [-8.08, 2.787, 13.811], [-12.39, 0.571, 13.806], [-11.313, 3.899, 13.812], [-10.257, 1.654, 13.822], [-14.54, 5.059, 13.825], [-13.472, 2.824, 13.824], [-1.078, 2.24, 12.107], [0.0, 0.0, 12.107], [-15.087, 3.36, 12.107], [-3.233, 1.12, 12.107], [-2.155, 4.48, 12.107], [-6.466, 2.24, 12.107], [-5.388, 0.0, 12.107], [-4.311, 3.36, 12.107], [-8.621, 1.12, 12.107], [-7.544, 4.48, 12.107], [-11.854, 2.24, 12.107], [-10.777, 0.0, 12.107], [-9.699, 3.36, 12.107], [-14.01, 1.12, 12.107], [-12.932, 4.48, 12.107], [-0.539, 3.92, 10.384], [-15.626, 1.68, 10.384], [-14.548, 5.04, 10.384], [-2.694, 2.8, 10.384], [-1.616, 0.56, 10.384], [-5.927, 3.92, 10.384], [-4.85, 1.68, 10.384], [-3.772, 5.04, 10.384], [-8.082, 2.8, 10.384], [-7.005, 0.56, 10.384], [-11.316, 3.92, 10.384], [-10.238, 1.68, 10.384], [-9.16, 5.04, 10.384], [-13.471, 2.8, 10.384], [-12.393, 0.56, 10.384], [0.0, 0.0, 8.662], [-15.087, 3.36, 8.662], [-14.01, 1.12, 8.662], [-2.155, 4.48, 8.662], [-1.078, 2.24, 8.662], [-5.388, 0.0, 8.662], [-4.311, 3.36, 8.662], [-3.233, 1.12, 8.662], [-7.544, 4.48, 8.662], [-6.466, 2.24, 8.662], [-10.777, 0.0, 8.662], [-9.699, 3.36, 8.662], [-8.621, 1.12, 8.662], [-12.932, 4.48, 8.662], [-11.854, 2.24, 8.662], [-15.626, 1.68, 7.0], [-14.548, 5.04, 7.0], [-13.471, 2.8, 7.0], [-1.616, 0.56, 7.0], [-0.539, 3.92, 7.0], [-4.85, 1.68, 7.0], [-3.772, 5.04, 7.0], [-2.694, 2.8, 7.0], [-7.005, 0.56, 7.0], [-5.927, 3.92, 7.0], [-10.238, 1.68, 7.0], [-9.16, 5.04, 7.0], [-8.082, 2.8, 7.0], [-12.393, 0.56, 7.0], [-11.316, 3.92, 7.0]]}, "structure_after_dft": {"cell_A": [[0.0, 5.6, 0.0], [-16.165, 0.0, 0.0], [0.0, 0.0, 27.899]], "symbols": ["W", "S", "Se", "W", "S", "Se", "W", "S", "Se", "W", "S", "Se", "W", "S", "Se", "W", "S", "Se", "W", "S", "Se", "W", "S", "Se", "W", "S", "Se", "W", "S", "Se", "Ni", "Ni", "Ni", "Ni", "Ni", "Ni", "Ni", "Ni", "Ni", "Ni", "Ni", "Ni", "Ni", "Ni", "Ni", "Ni", "Ni", "Ni", "Ni", "Ni", "Ni", "Ni", "Ni", "Ni", "Ni", "Ni", "Ni", "Ni", "Ni", "Ni", "Ni", "Ni", "Ni", "Ni", "Ni", "Ni", "Ni", "Ni", "Ni", "Ni", "Ni", "Ni", "Ni", "Ni", "Ni", "Ni", "Ni", "Ni", "Ni", "Ni", "Ni", "Ni", "Ni", "Ni", "Ni", "Ni", "Ni", "Ni", "Ni", "Ni", "Ni", "Ni", "Ni", "Ni", "Ni", "Ni", "Ni", "Ni", "Ni", "Ni", "Ni", "Ni", "Ni", "Ni", "Ni", "Ni", "Ni", "Ni", "Ni", "Ni", "Ni", "Ni", "Ni", "Ni", "Ni", "Ni", "Ni", "Ni", "Ni", "Ni"], "positions_A": [[-24.633, 3.061, 19.147], [-24.512, 4.911, 17.575], [-24.721, 4.934, 20.831], [-26.234, 5.855, 19.019], [-26.159, 7.768, 17.434], [-26.321, 7.699, 20.732], [-21.408, 3.056, 19.241], [-21.401, 4.949, 17.688], [-21.438, 4.919, 20.953], [-23.022, 5.86, 19.228], [-22.975, 7.72, 17.677], [-23.074, 7.74, 20.91], [-18.226, 3.018, 19.236], [-18.268, 4.861, 17.683], [-18.161, 4.901, 20.919], [-19.819, 5.846, 19.257], [-19.81, 7.699, 17.658], [-19.811, 7.71, 20.963], [-14.988, 3.005, 19.041], [-15.063, 4.879, 17.454], [-14.921, 4.86, 20.75], [-16.606, 5.807, 19.143], [-16.703, 7.681, 17.618], [-16.519, 7.681, 20.837], [-11.71, 3.022, 18.976], [-11.73, 4.904, 17.436], [-11.725, 4.885, 20.666], [-13.368, 5.798, 18.997], [-13.38, 7.637, 17.425], [-13.32, 7.671, 20.677], [-2.146, 4.523, 15.588], [-1.032, 2.251, 15.564], [0.04, 0.01, 15.547], [-4.301, 3.35, 15.548], [-3.238, 1.171, 15.593], [-7.599, 4.492, 15.561], [-6.498, 2.217, 15.584], [-5.38, -0.05, 15.603], [-9.703, 3.299, 15.511], [-8.646, 1.106, 15.486], [-12.907, 4.509, 15.503], [-11.872, 2.24, 15.593], [-10.779, -0.042, 15.548], [-15.057, 3.412, 15.564], [-14.009, 1.16, 15.509], [-1.617, 0.575, 13.853], [-0.543, 3.931, 13.836], [-15.622, 1.706, 13.826], [-3.769, 5.044, 13.856], [-2.682, 2.817, 13.849], [-6.999, 0.55, 13.84], [-5.938, 3.907, 13.857], [-4.861, 1.665, 13.858], [-9.174, 5.016, 13.824], [-8.074, 2.79, 13.818], [-12.387, 0.572, 13.811], [-11.314, 3.898, 13.814], [-10.26, 1.654, 13.825], [-14.537, 5.064, 13.821], [-13.464, 2.826, 13.825], [-1.078, 2.24, 12.109], [0.0, 0.0, 12.109], [-15.087, 3.36, 12.109], [-3.233, 1.12, 12.109], [-2.155, 4.48, 12.109], [-6.466, 2.24, 12.109], [-5.388, 0.0, 12.109], [-4.311, 3.36, 12.109], [-8.621, 1.12, 12.109], [-7.544, 4.48, 12.109], [-11.854, 2.24, 12.109], [-10.777, 0.0, 12.109], [-9.699, 3.36, 12.109], [-14.01, 1.12, 12.109], [-12.932, 4.48, 12.109], [-0.539, 3.92, 10.378], [-15.626, 1.68, 10.378], [-14.548, 5.04, 10.378], [-2.694, 2.8, 10.378], [-1.616, 0.56, 10.378], [-5.927, 3.92, 10.378], [-4.85, 1.68, 10.378], [-3.772, 5.04, 10.378], [-8.082, 2.8, 10.378], [-7.005, 0.56, 10.378], [-11.316, 3.92, 10.378], [-10.238, 1.68, 10.378], [-9.16, 5.04, 10.378], [-13.471, 2.8, 10.378], [-12.393, 0.56, 10.378], [0.0, 0.0, 8.629], [-15.087, 3.36, 8.629], [-14.01, 1.12, 8.629], [-2.155, 4.48, 8.629], [-1.078, 2.24, 8.629], [-5.388, 0.0, 8.629], [-4.311, 3.36, 8.629], [-3.233, 1.12, 8.629], [-7.544, 4.48, 8.629], [-6.466, 2.24, 8.629], [-10.777, 0.0, 8.629], [-9.699, 3.36, 8.629], [-8.621, 1.12, 8.629], [-12.932, 4.48, 8.629], [-11.854, 2.24, 8.629], [-15.626, 1.68, 6.964], [-14.548, 5.04, 6.964], [-13.471, 2.8, 6.964], [-1.616, 0.56, 6.964], [-0.539, 3.92, 6.964], [-4.85, 1.68, 6.964], [-3.772, 5.04, 6.964], [-2.694, 2.8, 6.964], [-7.005, 0.56, 6.964], [-5.927, 3.92, 6.964], [-10.238, 1.68, 6.964], [-9.16, 5.04, 6.964], [-8.082, 2.8, 6.964], [-12.393, 0.56, 6.964], [-11.316, 3.92, 6.964]]}}], "notes_on_the_results": {"notes": ["the sheet is polar, so its ionisation energy and affinity are those of the side that faces the contact; on the free sheet's far side the vacuum level differs from that side's by −0.71 eV, in r²SCAN", "the sheet is chemically bound, by over 1 J/m², so mixed states may lie in its gap, and the barriers only say where the free sheet's edges would lie"]}, "run_times": ["starting structure from the learned potential PET-MAD, 2 runs (105 to 120 atoms): 105 to 123 s each on 16 vCPUs (AMD EPYC).", "r²SCAN+rVV10 relaxation in our DFT code, 2 runs (105 to 120 atoms): 2,271 to 4,103 s each on 60 vCPUs (AMD EPYC, Intel Xeon).", "r²SCAN+rVV10 single point in our DFT code, 2 runs (105 to 120 atoms): 3,396 to 9,795 s each on 60 vCPUs (AMD EPYC, Intel Xeon).", "r²SCAN+rVV10 single points on the whole and its two parts in our DFT code, 2 runs (105 to 120 atoms): 2,055 to 3,061 s each on 60 vCPUs (AMD EPYC, Intel Xeon)."]}